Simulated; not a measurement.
{"formula": "NpBe2Si2", "space_group": "P4/nmm", "property": "magnetic ground state among collinear orders", "method": {"name": "r²SCAN", "program": "dft", "known_error": "On compounds of Ce, Yb and the actinides in our tests, it told rightly whether a magnet has a net moment or is an antiferromagnet in 29 of 41, and gave moments to 30 of 43 that have no magnetic order."}, "notes": ["The moments are spins alone, and a site's is that within a sphere whose radius is about 0.4 of its atom's shortest bond.", "A label such as Si1 counts that element's sites, in the structure's order.", "The values with spin–orbit coupling rest on a further run, with no atom moved and the spins started along c. All the others leave it out. A small change in an actinide's spin doesn't show that the coupling matters little.", "The polarisation is averaged over about 0.1 eV.", "A partly filled 5f shell has several states in r²SCAN, and a calculation can end in one that is up to 0.1 eV per atom above the lowest, with another gap and another ranking of the magnetic orders. In our tests, r²SCAN's volumes for metals with moments on uranium, plutonium or americium ran from 6% too small to 15% too large.", "The moments on neptunium are the spins alone, without the orbital moment, which opposes the spin and is usually as large or larger. The real moments on neptunium, and their order, may be quite different, and in many such metals they vanish.", "DFT can miss strong correlation in the 5f bands of neptunium, so the real states at the Fermi level may be quite different.", "r²SCAN can give a metal moments that are too large, or that the real one lacks, and can choose the wrong order."], "caution": "Some of these results are doubtful; see the notes after them.", "values": {"magnetic_order": "ferromagnetic", "kind_of_order_is_decided_in_this_method": false, "net_moment_μB_per_formula_unit": 3.98, "magnetisation_T": 0.65, "site_moments_μB": {"Np": 3.55, "Si1": -0.04, "Si2": -0.05}, "spin_polarisation_at_fermi_level_percent": 33, "with_spin_orbit": {"sizes_of_spin_moments_μB": {"Np": 3.34}, "net_spin_moment_μB_per_formula_unit": 3.77}, "without_it_on_the_same_k_points": {"sizes_of_spin_moments_μB": {"Np": 3.56}, "net_spin_moment_μB_per_formula_unit": 4.02}, "list_of_orders_from_another_structure_or_filling": [{"order": "spins opposed in all of the Np–Np pairs at 3.92 Å, half at 5.40 Å and half at 5.43 Å", "energy_meV_per_magnetic_atom": -53}, {"order": "spins opposed in half of the Np–Np pairs at 3.92 Å, half at 5.40 Å and half at 5.43 Å", "energy_meV_per_magnetic_atom": -23}, {"order": "parallel spins", "energy_meV_per_magnetic_atom": 0}, {"order": "spins opposed in none of the Np–Np pairs at 3.92 Å, all at 5.40 Å and none at 5.43 Å", "energy_meV_per_magnetic_atom": 60}]}, "structure": {"origin_choice": 2, "cell": {"a": 3.928, "c": 9.301}, "sites": [["Np", "2c", 0.25, 0.25, 0.2511], ["Be", "2a", 0.75, 0.25, 0], ["Be", "2c", 0.25, 0.25, 0.6278], ["Si", "2b", 0.75, 0.25, 0.5], ["Si", "2c", 0.25, 0.25, 0.8696]], "relaxed_in": "r²SCAN", "starting_structure": "a calculated one from the Open Quantum Materials Database"}, "ground_state": {"method": "r²SCAN", "program": "dft", "energy_above_hull_meV_per_atom": 16}, "notes_on_the_results": {"notes": ["By their coarse meshes of k-points, the list's energies can be several meV off.", "The magnetic order is undecided, since an order that lay near or below parallel spins in rougher runs has no final run on this structure. The values are for the lowest that has one.", "This is the lowest state found from six collinear starts. The list's distances and energies, per Np, are from rougher runs with fewer k-points, on the structure to which parallel spins first relaxed. With the two compared states relaxed and with the full k-points, the best other state lies 51 meV per Np higher. The list leaves out further states, from +73 up.", "Parallel spins gain 107 meV per Np by a distortion that changes the crystal's symmetry, to which an opposed order led. Much of that gain may come from another filling of the f orbitals, and not from the atoms' moves.", "A distortion to a lower symmetry strains the crystal by up to 0.3%, which is averaged out in the structure that is given.", "Another order, which lay 23 meV per Np below parallel spins in the rougher runs, has no final run on this state's structure. So their lead may be smaller.", "The list is from before parallel spins gained 107 meV per Np, so its differences hold much of that gain, and aren't couplings of the spins."]}}